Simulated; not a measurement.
{"formula": "K2UTiSe4", "space_group": "P2/m", "property": "Bader charges", "method": {"name": "r²SCAN+rVV10, with Bader's analysis of the density", "program": "our DFT code", "known_error": "In our tests on over 100 crystals, our DFT code's and VASP's mean charges of an element differed by 0.01 e in the median, and by about 0.3 e at most, in perchlorates, where our DFT code's match a calculation with all the electrons."}, "notes": ["A Bader charge is not an oxidation state: in a salt it's usually smaller, and in an alloy it also counts how the atoms share the space.", "Our own script averages the atoms' charges, and gives any maximum of the density on a bond between two like atoms of a non-metal or metalloid to those atoms.", "The values leave out spin–orbit coupling.", "The remaining notes are on the crystal's structure and ground state.", "A partly filled 5f shell has several states in r²SCAN, and a calculation can end in one that is up to 0.1 eV per atom above the lowest, with another gap and another ranking of the magnetic orders.", "The ground state's moments on uranium are the spins alone, without the orbital moments that spin–orbit coupling brings. The real moments on uranium, and their order, may be quite different, or they may vanish.", "r²SCAN puts the filled 5f levels of uranium too high and the empty ones too low, so the real gap may be much wider than r²SCAN's.", "The ground state's two gaps alone don't show whether spin–orbit coupling has inverted the bands.", "With spin–orbit coupling a gap in r²SCAN+rVV10 is usually too narrow, unless the bands are inverted, so it needn't be nearer the real one than the gap without.", "r²SCAN+rVV10 can choose the wrong magnetic order, or give one to a crystal that really has none."], "caution": "The crystal's structure or ground state is in some doubt; see the notes after the results.", "structure": {"cell": {"a": 6.928, "b": 4.109, "c": 7.945, "beta": 107.5}, "sites": [["K", "1a", 0, 0, 0], ["K", "1e", 0.5, 0.5, 0], ["U", "1f", 0, 0.5, 0.5], ["Ti", "1g", 0.5, 0, 0.5], ["Se", "2m", 0.2498, 0, 0.7096], ["Se", "2n", 0.2823, 0.5, 0.3043]], "relaxed_in": "r²SCAN+rVV10", "starting_structure": "a calculated one from the Alexandria database"}, "values": {"mean_charges_e": {"K": 0.79, "U": 1.9, "Ti": 1.51, "Se": -1.25}, "mean_basin_volumes_Å3": {"K": 21.0, "U": 21.2, "Ti": 12.3, "Se": 35.1}}, "ground_state": {"method": "r²SCAN+rVV10", "program": "our DFT code", "energy_above_hull_meV_per_atom": 14, "magnetic_order": "ferromagnetic", "kind_of_order_is_decided_in_this_method": false}, "notes_on_the_results": {"notes": ["The remaining notes are on the crystal's structure and ground state.", "The magnetic order is undecided, since an order that lay near or below parallel spins in rougher runs has no final run on this structure."]}, "run_times": {"this_property": ["Our DFT code, r²SCAN+rVV10 single point with Bader charges, with its SCF unconverged (32 atoms, 72 k-points, spin-polarised): 48 min on 16 vCPUs (Intel Xeon).", "Our DFT code, r²SCAN+rVV10 single point with Bader charges (32 atoms, 72 k-points, spin-polarised): 56 min on 32 vCPUs (Intel Xeon).", "Together these used 42 vCPU-hours."]}}